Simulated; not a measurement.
{"formula": "Ba8HfTi7O24", "space_group": "I4mm", "property": "band gap under pressure", "method": {"name": "r²SCAN, from cells of slightly less and more volume with the shape and atoms relaxed, at 0 K", "program": "dft", "known_error": "In our tests of r²SCAN on nine mostly stiff crystals without moments, the gap's dE/d ln V was on average 1.0 eV from the measured one and its dE/dP 7 meV per GPa, though a soft crystal's error per GPa can be many times that."}, "notes": ["The slopes leave out spin–orbit coupling, which can change them.", "The remaining notes are on the crystal's structure and ground state.", "The gap in r²SCAN is typically 20 to 30% too narrow, by our tests."], "caution": "Some of these results are doubtful; see the notes after them.", "structure": {"cell": {"a": 8.004, "c": 16.408}, "sites": [["Ba", "8c", 0.2456, 0.2456, 0], ["Ba", "8c", 0.2483, 0.2483, 0.2525], ["Hf", "2a", 0, 0, 0.6262], ["Ti", "2a", 0, 0, 0.1311], ["Ti", "2a", 0, 0, 0.3797], ["Ti", "2a", 0, 0, 0.877], ["Ti", "4b", 0, 0.5, 0.1319], ["Ti", "4b", 0, 0.5, 0.3809], ["O", "2a", 0, 0, 0.2435], ["O", "2a", 0, 0, 0.4927], ["O", "2a", 0, 0, 0.7496], ["O", "2a", 0, 0, 0.9913], ["O", "4b", 0, 0.5, 0.2432], ["O", "4b", 0, 0.5, 0.4914], ["O", "8d", 0.2488, 0, 0.3715], ["O", "8d", 0.2488, 0, 0.1221], ["O", "8d", 0.2513, 0, 0.8718], ["O", "8d", 0.2582, 0, 0.6202]], "relaxed_in": "r²SCAN", "starting_structure": "an ordered model of a disordered alloy, made by putting other elements into a structure from the Materials Project or the Crystallography Open Database and relaxing it with the learned potential PET-OMat"}, "values": {"gap_slope_with_pressure_meV_per_GPa": 12.3, "gap_slope_with_log_volume_eV": -1.53, "least_direct_gap_slope_with_log_volume_eV": null, "hydrostatic_bulk_modulus_GPa": 124}, "ground_state": {"method": "r²SCAN", "program": "dft", "energy_above_hull_meV_per_atom": 6, "band_gap_eV": 2.25, "band_gap_with_spin_orbit_eV": 2.25, "magnetic_order": "none"}, "notes_on_the_results": {"notes": ["With 2% less and more volume (steps of 0.02 in ln V), and the shape and atoms relaxed, the pressure changes by +2.69 and −2.26 GPa, which is a bulk modulus of 124 GPa. Each 1% of volume changes a by 0.15% and c by 0.70%.", "The r²SCAN gap changes by +30 meV when squeezed and by −31 meV when stretched, so dE/d ln V is −1.53 eV and dE/dP is 12.3 meV per GPa.", "The least direct gap is given no slope, since the cell folds the bands of a smaller one.", "Its elastic constants didn't settle whether the structure is mechanically stable, and these results are for it with its symmetry kept."]}, "run_times": {"this_property": ["r²SCAN relaxation in a fixed cell, 7 runs (40 atoms, 75 k-points): from 24 s (1 step) to 66 s (5 steps) on 16 vCPUs (AMD EPYC), summing to 6.3 min.", "r²SCAN single point with band energies, 3 runs (40 atoms, 16 k-points): from 13 s (bands at 14 k-points) to 18 s (bands at 20 k-points) on 16 vCPUs (AMD EPYC), summing to 48 s.", "Together these used 1.9 vCPU-hours."]}}